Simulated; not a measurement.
{"title": "On chlorinated monoclinic HfO₂(-111), with 9.2 Cl per nm², one Hf atom takes 4 HCOO in exchange for the surface's halide", "sort": "ligand exchange", "process": "A model of a step in thermal atomic layer etching. Materials and reagents are varied systematically, so this pair needn't be a known or workable etch.", "surface": "chlorinated monoclinic HfO₂(-111), with 9.2 Cl per nm². The reacting atom is one of the top Hf atoms, chosen for its bonds to Cl. As prepared it has 4 O and 3 Cl as neighbours, of which no Cl is terminal. But the starting surface here is a rebuilt form that a search found, 0.76 eV below the prepared one in r²SCAN+rVV10, in which the Hf atom has already come out onto the surface, 3.2 Å from its site, and has 5 Cl and 1 O as neighbours. Some O and Cl have also changed sites.", "notation": "Each energy is that of its equation's right side less the left, so it's negative where energy is released. What isn't in square brackets is a gas.", "series": [{"series": "On surfaces of HfO₂ that end in a halide, a metal atom takes 4 HCOO in exchange for the surface's halide", "what_changes": "the face or the site", "here": "chlorinated monoclinic HfO₂(-111), with 9.2 Cl per nm²"}, {"series": "On chlorinated monoclinic HfO₂(-111), with 9.2 Cl per nm², one Hf atom takes 4 of an anionic ligand in exchange for the surface's halide", "what_changes": "the ligand", "here": "HCOO"}, {"series": "On chlorinated monoclinic HfO₂(-111), with 9.2 Cl per nm², one Hf atom takes one HCOO after another", "what_changes": "their number", "here": 4}, {"series": "On chlorides, heavier halides and chlorinated surfaces, a metal atom takes as many HCOO as its valence", "what_changes": "the surface", "here": "chlorinated monoclinic HfO₂(-111), with 9.2 Cl per nm²"}], "method": {"slab": "The slab was cut from the bulk crystal, with 3 trilayers, of which the lowest is held. Some of the top layer's O were each exchanged for two Cl, at places that were sought with the learned potential PET-MAD and ranked in r²SCAN+rVV10. Its back has the same ending, which is held too. For this record DFT relaxed all but the 42 held atoms of the slab's 120 (Hf₃₆O₆₀Cl₂₄), in a periodic cell of 11.87 by 12.09 Å at 114° (1.31 nm²) that is 30 Å high.", "dft": "Plane-wave PAW DFT in our DFT code, with a cutoff of 570 eV (around which the plane waves fade out), the Γ point alone, Gaussian smearing of 0.02 eV and a dipole correction. Each gas is one molecule in a box, at the same cutoff. Structures were converged on r²SCAN+rVV10's own forces, to 0.03 eV/Å unless a doubt says otherwise, by our optimiser, in which a learned potential only chooses the next point. Each energy is then a single point with a search for lower electronic states, magnetic ones included. The values in HSE06-D3(BJ), rev-vdW-DF2, RPBE and ωB97M-V are such single points on r²SCAN+rVV10's structures, and not those methods' own minima or saddles. RPBE has no dispersion term, so can put a state that dispersion binds, as it does a large adsorbed molecule, far too high.", "search": "Each changed surface was searched with the potential PET-MAD-S 1.6, learned from r²SCAN without spin, with D3(BJ) added, in 288 to 672 relaxations from random starts, short hot dynamics, ligands placed anew and hops of anions. Only forms in which every ligand is whole and bonded to the reacting atom, and no other metal atom has moved by over 1.6 Å, were counted. Those counts include a deeper search, from new starts and with more moves of anions, for the starting surface, the surface with 3 HCOO on its Hf atom and 3 Cl fewer, the surface with 4 HCOO on its Hf atom and 4 Cl fewer and the surface without its Hf atom and 4 Cl. The prepared surface stays the start unless DFT puts another form over 0.1 eV lower. The vacancy was also searched without the limit on moves, which gained 0.1 eV at most. More starts were then made from these states' forms and their relatives' (with other ligands, or more or fewer, on this slab or a like one), and most were first relaxed and ranked with a second learned potential. Such a start led DFT to the given form of [the starting surface] and [the surface with 3 HCOO on its Hf atom and 3 Cl fewer]. This record's counts and times leave out that ranking, and the starts that weren't kept. Molecules' shapes and spins were searched with the learned potential OrbMol-v2. DFT relaxed the lowest one or few of each, and its own lowest is given. A lower form may exist."}, "known_errors": ["This sort missed our check against the temperatures at which chlorosilanes and TiCl₄ begin to etch fluoride powders, which tests only an order. Over 17 cases, the energy of an atom's whole removal from one flat face in r²SCAN+rVV10 put 28 of 38 like pairs (74%) in the measured order, where the mark was 75% and chance gives 50%. Those cases rest on seven slabs, and no other ligand or sort of surface was tested.", "A search with twice the effort and another seed led DFT to a form of one of the changed surfaces over 0.1 eV lower in 11 of 46 repeated cases (by up to 1.33 eV). Those repeats were made without any deeper search. On halides, slabs with 1.5 to 2.1 times the atoms changed 12 cases' energies by 0.076 eV on average (2.1% of their mean size), and by at most 0.22. VASP, on the same structures and where it found the same total moments, changed 26 cases' energies by 0.035 eV on average (1.3% of their mean size), and by at most 0.18. A finer k-mesh changed 24 cases' energies by 0.007 eV on average (0.2% of their mean size), and by at most 0.08.", "With two or more ligands on the atom, one search alone can miss a far lower form. ", "Molecules and crystals passed our check of the changes between like cases, against measured or tabulated enthalpies, which include the vibrations that these energies lack. r²SCAN+rVV10's mean errors, with their shares of the enthalpies' mean size, were 0.17 eV (5%) for 19 sublimations of halides, 0.10 eV (9%) for 13 gaseous dimers and adducts, 0.31 eV (33%) for 9 gas reactions that each exchange two to four F for Cl (half of it from InF₃ alone) and 0.33 eV (35%) for 4 reactions that form gaseous acetylacetonates. In the first two groups its values mostly lie above the enthalpies. On r²SCAN+rVV10's structures the four shares were 4, 8, 50 and 52% in HSE06-D3(BJ); 11, 10, 39 and 46% in rev-vdW-DF2; 43, 42, 41 and 53% in RPBE; 4, 5, 35 and 24% in ωB97M-V.", "Energies are electronic ones, extrapolated to no smearing, with no zero-point, thermal or entropy terms and no spin–orbit coupling. They hold for this slab and coverage, and the slab's size wasn't varied for this case.", "These are differences between minima. No barrier was calculated, nor any decomposition of the ligands, and each gas is the one written molecule, though some would condense or form larger ones."], "doubts": ["Its Cl are crowded, as close as about 3 Å, so taking one off also releases strain."], "values": [{"quantity": "energy to take up the last ligand from its acid", "definition": "[the surface with 3 HCOO on its Hf atom and 3 Cl fewer] + HCOOH → [the surface with 4 HCOO on its Hf atom and 4 Cl fewer] + HCl", "eV": {"r²SCAN+rVV10": -0.2, "HSE06-D3(BJ)": -0.06, "rev-vdW-DF2": -0.12, "RPBE": 0.2, "ωB97M-V": -0.27}, "agreement": "The 4 methods with dispersion agree on the sign, and span 0.21 eV, or 105% of r²SCAN+rVV10's value. RPBE, without dispersion, has the opposite sign to r²SCAN+rVV10."}, {"quantity": "energy for the atom to leave with its ligands", "definition": "[the surface with 4 HCOO on its Hf atom and 4 Cl fewer] → [the surface without its Hf atom and 4 Cl] + Hf(HCOO)₄", "eV": {"r²SCAN+rVV10": 4.19, "HSE06-D3(BJ)": 4.19, "rev-vdW-DF2": 3.53, "ωB97M-V": 4.46}}, {"quantity": "energy for the atom to leave as its plain halide", "definition": "[the starting surface] → [the surface without its Hf atom and 4 Cl] + HfCl₄", "eV": {"r²SCAN+rVV10": 2.27, "HSE06-D3(BJ)": 2.53, "rev-vdW-DF2": 1.85, "RPBE": 0.02, "ωB97M-V": 2.51}, "agreement": "The 4 methods with dispersion agree on the sign, and span 0.68 eV, or 30% of r²SCAN+rVV10's value."}, {"quantity": "energy of the whole removal from this site", "definition": "[the starting surface] + 4 HCOOH → [the surface without its Hf atom and 4 Cl] + Hf(HCOO)₄ + 4 HCl", "eV": {"r²SCAN+rVV10": 2.1, "HSE06-D3(BJ)": 2.77, "rev-vdW-DF2": 1.93, "ωB97M-V": 2.24}}], "notes": ["With 3 HCOO, 1 of the surface's own O has changed site. That state's energy includes this, on which the methods can differ much.", "With 3 HCOO, the Hf atom has moved 4.0 Å from its place in the rebuilt surface.", "With 4 HCOO, 1 of the surface's own O has changed site. That state's energy includes this, on which the methods can differ much.", "With 4 HCOO, the Hf atom has moved 4.1 Å from its place in the rebuilt surface.", "Around the vacancy, 1 of the surface's own O has changed site. That state's energy includes this, on which the methods can differ much."], "states": {"about": "All of these are r²SCAN+rVV10's, unless a key names another method. An atom's number is its place in the cell, and a bonded neighbour is any atom within about 1.3 times the sum of the covalent radii. A slab's gap and edges are those of the whole thin slab at its k-points, surface states and underside included, so they aren't the material's own. Where a molecule has no bound empty level, its LUMO is a state of its box. The dipole is the whole cell's, and is positive where its positive end is on top. Numbers differ from state to state. Positions are those of the reacting atom, its ligands and their bonded neighbours, or of the atoms around a vacancy, with the vacuum along +z.", "each": [{"state": "the starting surface", "formula": "Hf₃₆O₆₀Cl₂₄", "other_starts_relaxed_by_dft_lie_higher_by_eV": [0.72, 0.72, 0.75, 0.76], "bonded_neighbours_Å": {"Hf107": "O104 2.06, Cl109 2.29, Cl110 2.34, Cl120 2.50, Cl114 2.52, Cl116 2.86"}, "bonds_that_tie_it_to_the_surface_Å": {"Hf107": [2.06, 2.5, 2.52, 2.86]}, "bader_charges_e": {"Hf107": 2.5}, "gap_eV": {"r²SCAN+rVV10": 3.55, "HSE06-D3(BJ)": 4.51}, "band_edges_from_the_vacuum_eV": {"r²SCAN+rVV10": {"highest_filled": -7.9, "lowest_empty": -4.36}, "HSE06-D3(BJ)": {"highest_filled": -8.5, "lowest_empty": -4.0}}, "dipole_e_Å": -0.1, "positions_Å": "O104 6.71 9.08 15.71; Hf107 6.29 8.54 17.65; Cl109 7.94 8.76 19.23; Cl110 4.61 7.65 19.00; Cl114 7.03 6.25 16.92; Cl116 3.93 8.69 16.04; Cl120 5.54 10.93 17.63"}, {"state": "the surface with 3 HCOO on its Hf atom and 3 Cl fewer", "formula": "Hf₃₆C₃H₃O₆₆Cl₂₁", "other_starts_relaxed_by_dft_lie_higher_by_eV": [0.7, 0.74, 0.76, 1.92, 2.08, 2.15, 2.24], "bonded_neighbours_Å": {"Hf107": "O97 2.01, O118 2.09, O122 2.14, O126 2.27, Cl114 2.36, Cl116 2.44"}, "bonds_that_tie_it_to_the_surface_Å": {"Hf107": [2.01, 2.44]}, "ligands'_bonds_to_metal_atoms_Å": ["HCOO: O118–Hf107 2.09, O120–Hf89 2.14", "HCOO: O122–Hf107 2.14, O124–Hf88 2.26, O124–Hf101 2.21", "HCOO: O126–Hf95 2.31, O126–Hf107 2.27, O128–Hf102 2.22"], "rise_from_its_starting_place_Å": -0.06, "bader_charges_e": {"Hf107": 2.65, "O118": -1.26, "O120": -1.31, "O122": -1.28, "O124": -1.32, "O126": -1.3, "O128": -1.25, "sum over the ligands": -2.18}, "gap_eV": {"r²SCAN+rVV10": 3.48, "HSE06-D3(BJ)": 4.52}, "dipole_e_Å": 0.37}, {"state": "the surface with 4 HCOO on its Hf atom and 4 Cl fewer", "formula": "Hf₃₆C₄H₄O₆₈Cl₂₀", "other_starts_relaxed_by_dft_lie_higher_by_eV": [0.01, 0.1, 2.53, 2.73, 2.91, 3.05], "bonded_neighbours_Å": {"Hf107": "O104 2.04, O117 2.08, O129 2.17, O121 2.18, O125 2.25, O131 2.33, Cl110 2.39, C130 2.62"}, "bonds_that_tie_it_to_the_surface_Å": {"Hf107": [2.04]}, "ligands'_bonds_to_metal_atoms_Å": ["HCOO: O117–Hf107 2.08, O119–Hf89 2.12", "HCOO: O121–Hf107 2.18, O123–Hf88 2.24, O123–Hf101 2.19", "HCOO: O125–Hf95 2.33, O125–Hf107 2.25, O127–Hf102 2.22", "HCOO: O129–Hf107 2.17, C130–Hf107 2.62, O131–Hf100 2.40, O131–Hf107 2.33"], "rise_from_its_starting_place_Å": 0.0, "bader_charges_e": {"Hf107": 2.71, "O117": -1.26, "O119": -1.3, "O121": -1.29, "O123": -1.32, "O125": -1.3, "O127": -1.26, "O129": -1.24, "O131": -1.29, "sum over the ligands": -2.89}, "gap_eV": {"r²SCAN+rVV10": 3.59, "HSE06-D3(BJ)": 4.6}, "band_edges_from_the_vacuum_eV": {"r²SCAN+rVV10": {"highest_filled": -7.31, "lowest_empty": -3.72}, "HSE06-D3(BJ)": {"highest_filled": -7.92, "lowest_empty": -3.32}}, "dipole_e_Å": 0.39, "positions_Å": "Hf88 2.17 9.02 14.36; Hf89 7.81 5.40 14.54; Hf95 1.95 5.69 14.62; Hf100 4.48 3.25 14.87; Hf101 5.21 10.86 14.95; Hf102 -1.08 6.93 14.90; O104 3.69 5.04 15.65; Hf107 3.69 5.41 17.65; Cl110 2.96 6.40 19.70; O117 5.63 5.89 18.23; C118 6.74 5.82 17.60; O119 6.79 5.79 16.36; H120 7.65 5.82 18.20; O121 3.54 7.40 16.77; C122 4.39 8.22 16.41; O123 4.14 9.01 15.43; H124 5.36 8.30 16.90; O125 1.59 5.75 16.92; C126 0.57 6.24 17.55; O127 -0.45 6.69 17.01; H128 0.64 6.24 18.64; O129 3.09 3.51 18.53; C130 4.05 2.85 18.07; O131 4.84 3.42 17.23; H132 4.22 1.81 18.37"}, {"state": "HCOOH", "formula": "CH₂O₂", "bonded_neighbours_Å": {"H1": "O2 0.97"}, "bader_charges_e": {"H1": 0.59, "O4": -1.21}}, {"state": "HCl", "formula": "HCl", "bonded_neighbours_Å": {"H1": "Cl2 1.28"}, "bader_charges_e": {"H1": 0.29, "Cl2": -0.29}}, {"state": "the surface without its Hf atom and 4 Cl", "formula": "Hf₃₅O₆₀Cl₂₀", "other_starts_relaxed_by_dft_lie_higher_by_eV": [0.0, 0.34, 0.34, 0.5], "bonded_neighbours_Å": {"Cl115": "Hf94 2.48, Hf101 2.60", "O104": "Hf88 1.93, Hf101 1.98", "Hf101": "O104 1.98, O98 1.98, O77 2.00, O93 2.15, O87 2.29, Cl115 2.60", "Hf94": "O99 2.06, O85 2.11, O82 2.12, O93 2.16, O73 2.22, Cl115 2.48, Cl111 2.68", "Cl108": "Hf59 2.53, Hf89 2.55", "Cl109": "Hf95 2.54, Hf100 2.62", "Hf89": "O105 2.04, O80 2.05, O85 2.20, O83 2.25, O71 2.34, Cl114 2.38, Cl108 2.55", "Hf88": "O104 1.93, O84 2.08, O92 2.14, O79 2.20, O72 2.24, O87 2.26, Cl113 2.69"}, "gap_eV": {"r²SCAN+rVV10": 3.48, "HSE06-D3(BJ)": 4.45}, "dipole_e_Å": 0.34, "positions_Å": "Hf88 2.24 9.04 14.48; Hf89 7.80 5.41 14.71; Hf94 8.46 9.37 14.71; Hf101 5.12 10.62 14.81; O104 3.85 9.27 15.52; Cl108 5.81 6.82 13.96; Cl109 3.71 5.14 16.27; Cl115 6.57 9.03 16.29"}, {"state": "Hf(HCOO)₄", "formula": "HfC₄H₄O₈", "other_starts_relaxed_by_dft_lie_higher_by_eV": [0.0], "bonded_neighbours_Å": {"Hf1": "8 O at 2.19 to 2.20, C11 2.55, C7 2.55, C15 2.55, C3 2.55"}, "bader_charges_e": {"Hf1": 2.75, "O2": -1.24, "O4": -1.22, "O6": -1.22, "O8": -1.24, "O10": -1.22, "O12": -1.24, "O14": -1.24, "O16": -1.22}, "homo_lumo_gap_eV": {"r²SCAN+rVV10": 5.24, "HSE06-D3(BJ)": 6.6}, "positions_Å": "Hf1 8.20 7.63 9.77; O2 6.32 7.29 10.85; C3 6.89 6.46 11.62; O4 8.12 6.22 11.47; H5 6.32 5.97 12.42; O6 6.88 7.64 8.01; C7 7.12 6.42 7.80; O8 7.91 5.80 8.59; H9 6.66 5.89 6.96; O10 10.28 6.92 9.85; C11 10.58 7.66 8.87; O12 9.68 8.38 8.34; H13 11.60 7.68 8.47; O14 8.89 9.03 11.31; C15 8.20 9.96 10.79; O16 7.51 9.72 9.76; H17 8.21 10.96 11.23"}, {"state": "HfCl₄", "formula": "HfCl₄", "bonded_neighbours_Å": {"Hf1": "Cl5 2.30, Cl4 2.30, Cl2 2.30, Cl3 2.30"}, "bader_charges_e": {"Hf1": 2.39, "Cl5": -0.6}}]}, "run_times": ["r²SCAN+rVV10 relaxation in our DFT code, with the learned potential PET-MAD choosing the steps, 32 runs (115 to 132 atoms): 49 to 164 s each on 16 vCPUs (AMD EPYC, AMD EPYC 9755, Intel Xeon).", "r²SCAN+rVV10 single point in our DFT code, with a search for lower electronic states, 32 runs (115 to 132 atoms): 109 to 469 s each on 16 vCPUs (AMD EPYC, AMD EPYC 9755, Intel Xeon).", "search for low forms with the learned potential PET-MAD and D3(BJ), 10 runs (115 to 132 atoms): 994 to 5,682 s each on 16 vCPUs (AMD EPYC, Intel Xeon).", "search for low forms with the learned potential PET-MAD and D3(BJ), 3 runs (115 to 120 atoms): 1,703 to 2,134 s each on 32 vCPUs (AMD EPYC, Intel Xeon).", "rev-vdW-DF2 single point in our DFT code, with a search for lower electronic states, 5 runs (115 to 132 atoms): 59 to 228 s each on 16 vCPUs (AMD EPYC, AMD EPYC 9755).", "RPBE single point in our DFT code, with a search for lower electronic states, 5 runs (115 to 132 atoms): 42 to 152 s each on 16 vCPUs (AMD EPYC, AMD EPYC 9755, Intel Xeon).", "HSE06-D3(BJ) single point in our DFT code, with a search for lower electronic states, 2 runs (120 to 129 atoms): 22 to 24 s each on one H100.", "ωB97M-V single point in our DFT code, with a search for lower electronic states, 2 runs (120 to 129 atoms): 77 to 85 s each on one H100.", "HSE06-D3(BJ) single point in our DFT code, with a search for lower electronic states, 2 runs (115 to 132 atoms): 547 to 1,557 s each on 16 vCPUs (AMD EPYC, AMD EPYC 9755).", "a run of our DFT code that needed more memory (132 atoms): 3,597 s on 16 vCPUs (AMD EPYC 9755).", "ωB97M-V single point in our DFT code, with a search for lower electronic states (132 atoms): 1,875 s on 32 vCPUs (Intel Xeon).", "search for a molecule's low forms with the learned potential OrbMol-v2, 4 runs (2 to 17 atoms): 9 to 76 s each on 8 vCPUs (AMD EPYC, Intel Xeon).", "r²SCAN+rVV10 relaxation of a molecule in our DFT code, with the learned potential OrbMol-v2 choosing the steps, 5 runs (2 to 17 atoms): 13 to 52 s each on 16 vCPUs (AMD EPYC).", "r²SCAN+rVV10 single point of a molecule in our DFT code, with a search for lower electronic states, 3 runs (2 to 5 atoms): 37 to 41 s each on 8 vCPUs (AMD EPYC).", "rev-vdW-DF2 single point of a molecule in our DFT code, with a search for lower electronic states, 3 runs (2 to 5 atoms): 21 to 23 s each on 8 vCPUs (AMD EPYC).", "RPBE single point of a molecule in our DFT code, with a search for lower electronic states, 3 runs (2 to 5 atoms): 9 to 13 s each on 8 vCPUs (AMD EPYC).", "HSE06-D3(BJ) single point of a molecule in our DFT code, with a search for lower electronic states, 2 runs (2 to 5 atoms): 17 to 28 s each on 8 vCPUs (AMD EPYC).", "ωB97M-V single point of a molecule in our DFT code, with a search for lower electronic states, 2 runs (2 to 5 atoms): 60 to 72 s each on 8 vCPUs (AMD EPYC).", "HSE06-D3(BJ) single point in our DFT code, with a search for lower electronic states (115 atoms): 23 s on one H200.", "ωB97M-V single point in our DFT code, with a search for lower electronic states (115 atoms): 60 s on one H200.", "r²SCAN+rVV10 single point of a molecule in our DFT code, with a search for lower electronic states, 2 runs (17 atoms): 47 to 55 s each on 16 vCPUs (AMD EPYC).", "rev-vdW-DF2 single point of a molecule in our DFT code, with a search for lower electronic states (17 atoms): 29 s on 16 vCPUs (AMD EPYC).", "RPBE single point of a molecule in our DFT code, with a search for lower electronic states (17 atoms): 20 s on 16 vCPUs (AMD EPYC).", "HSE06-D3(BJ) single point of a molecule in our DFT code, with a search for lower electronic states (17 atoms): 11 s on one H200.", "ωB97M-V single point of a molecule in our DFT code, with a search for lower electronic states (17 atoms): 30 s on one H100.", "HSE06-D3(BJ) single point of a molecule in our DFT code, with a search for lower electronic states (5 atoms): 12 s on one H100.", "ωB97M-V single point of a molecule in our DFT code, with a search for lower electronic states (5 atoms): 16 s on one H200.", "ωB97M-V single point in our DFT code, with a search for lower electronic states (115 atoms): 2,744 s on 16 vCPUs (AMD EPYC)."]}